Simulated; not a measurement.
{"material": "amorphous SiO₂/largely crystalline HfO₂ with an oxide layer of 50% Sc and 50% Ta, at 10.9×10¹⁴ cations/cm²", "family": "thinner and thicker dipole layers between amorphous silica and largely crystalline hafnia", "design": {"dopant": "Ta", "codopant": "Sc", "share": 50, "cations": 12}, "added_cations_1e14_per_cm2": {"Sc": 5.44, "Ta": 5.44}, "method": "Learned potentials made this structure. NEP89 quenched the two films, and PET-MAD relaxed them, and then, with every mass set to 25 u, melted the middle of the stack at 5000 K, held it at 3200 K for 4.5 ps, cooled it to 1400 K in 9 ps and then to 100 K, and relaxed it. r²SCAN at 500 eV (PAW, Γ point, dipole correction) then relaxed it for up to 12 steps, towards 0.12 eV/Å. Atoms tagged 0 stayed where the potentials put them, and those tagged 2 moved as one body. The undoped stacks' and crystalline oxides' values were calculated beforehand in the DFT code, with the same PAW files. A threshold shift is the vacuum step of a blank, which is the same stack with a layer of HfO₂, less this stack's. The blank's layer has as many cations as this one. What HSE06 adds to the blank is taken from a blank with eight. No cell was tested for whether bonds still join the silica to the hafnia.", "check_against_measurements": "At this dose the method failed its check. With La, Al and Y, mean shifts from the blank were 0.37 V off, where predicting no shift gives 0.29, though the three came out in the measured order. From the stack with no layer, which wasn't the check's zero, they were 0.20 V off. The measured values were interpolated or scaled from other doses, and the other elements and quantities are unchecked at this one. Measured with Sc alone, in other stacks: −0.05 V for a whole film of its oxide, with fixed charge taken out (Adachi et al., ECS Transactions 11(4), 157, 2007). Measured with Ta alone, in other stacks: about +0.1 V from a cap of unknown dose (Sato et al., VLSI Symposium 2008).", "limits": "There is no silicon channel, gate metal or fixed charge, and the layer was put at the interface by hand. The potentials have no explicit long-range electrostatics. PET-MAD's energies favour large dipoles more than r²SCAN's do, so it probably exaggerates differences between layers. The slab's free faces can set its gap. The melt's height is fixed by an assumed volume for each oxide, which the added thickness mostly repeats.", "note": "This is one small glass. Its step scatters from glass to glass by 0.6 to 1.2 V, depending on the layer, so only the mean of many is a prediction. A state's shares are as the DFT code divides it among the atoms, and another division would give other shares.", "zero_of_the_shifts": "The blank only adds HfO₂ to HfO₂, which should shift nothing, yet its vacuum step lies 0.41 ± 0.05 V from that of the stack with no layer, for an unknown cause. So the zero of these shifts is unsure by about that much, and those from the blank were mostly more negative than the measured ones. This layer's mean shift is negative from the blank and positive from the stack with no layer, so the calculation doesn't show which way it moves a threshold.", "threshold_shift_of_all_cells_V": {"mean": -0.111, "standard_error": 0.075, "cells": 128, "mean_from_the_stack_with_no_layer": 0.299}, "r2SCAN": {"vacuum_step_hafnia_less_silica_eV": -0.819, "slab_gap_eV": 3.615, "highest_filled_state_shares": {"O": 0.96, "Si": 0.0, "Hf": 0.04, "Sc": 0.0, "Ta": 0.0}, "lowest_empty_state_shares": {"O": 0.32, "Si": 0.0, "Hf": 0.1, "Sc": 0.22, "Ta": 0.36}, "threshold_shift_V": -0.417, "largest_force_left_eV_per_angstrom": 0.097, "dopants": {"Sc": {"effective_coordination_number": 4.28, "oxygen_bond_angstrom": 2.032, "share_of_its_oxygens_on_Si": 0.48, "share_of_its_oxygens_on_Hf": 0.35}, "Ta": {"effective_coordination_number": 4.48, "oxygen_bond_angstrom": 1.902, "share_of_its_oxygens_on_Si": 0.11, "share_of_its_oxygens_on_Hf": 0.7}}, "Si_O_Si_bridges": 42, "oxygens_on_one_Si": 12, "O_O_bonds": 0}, "structure_from_the_learned_potentials": {"cell_angstrom": [10.5, 10.5, 31.0], "elements": "O Si O O Si Si O O O O O Si O Si O Si O O Si O O O O Si Si O Si O Si O Si O O O Si Si O O Si O O O Si O Si O Si Si Si O O O Si Si O O O Si O O O O O O O Si O O O O O O O O O Hf Hf O O O O O O O O Hf O O O O O O O Hf O O O O O O Hf Hf O O O O Hf O Hf Hf O O O Hf Hf O O O O Hf O O O Hf O Hf O O O Hf Hf Hf O Hf O Hf O Hf Hf Hf Hf O O Hf Sc Ta O O O O O Ta O Sc Ta Sc O Sc O O O O O Sc O O O O Ta Sc O Ta Ta O O O O O O O", "tags": "100000110010011000101101101111001010101110010001001100001110001000001010212211122222122112221212211112211111122111121221112122222222221111221111111111111111111111111111111111111111", "positions_angstrom": [[8.352, 9.508, 9.918], [5.124, 1.172, 6.494], [5.323, 3.706, 8.832], [8.865, 1.651, 6.196], [7.66, 2.62, 6.715], [10.136, 1.412, 7.166], [7.388, 2.574, 12.926], [6.357, 2.193, 10.612], [8.237, 4.099, 6.463], [4.528, 6.225, 8.838], [2.464, 5.647, 14.051], [8.641, 9.618, 8.323], [7.549, 8.554, 5.472], [1.555, 2.219, 13.444], [2.036, 5.85, 11.564], [0.167, 6.698, 8.858], [8.772, 8.165, 7.621], [3.753, 8.69, 9.298], [2.975, 10.027, 9.695], [9.89, 0.076, 8.045], [0.502, 3.957, 10.422], [2.091, 3.335, 12.4], [0.75, 8.021, 8.061], [1.4, 6.38, 12.973], [0.87, 0.156, 11.516], [2.434, 0.303, 8.357], [7.236, 8.823, 10.844], [10.146, 10.065, 12.341], [1.952, 4.314, 11.087], [3.202, 4.118, 10.094], [5.025, 7.752, 8.882], [9.002, 6.321, 5.653], [4.97, 1.507, 12.928], [10.246, 2.674, 8.195], [7.615, 3.032, 11.342], [6.013, 2.256, 9.028], [0.692, 1.381, 10.462], [3.163, 4.462, 7.434], [10.306, 2.602, 9.871], [6.341, 9.903, 11.745], [6.32, 1.912, 15.21], [3.552, 1.296, 6.113], [1.809, 5.321, 7.132], [1.886, 0.726, 12.761], [9.44, 5.14, 6.681], [1.423, 5.681, 8.685], [2.34, 0.419, 6.747], [4.866, 0.124, 12.08], [8.935, 7.883, 6.013], [7.305, 10.165, 7.599], [1.733, 9.607, 10.638], [3.604, 4.285, 16.074], [4.047, 4.688, 8.826], [1.264, 8.144, 6.512], [5.156, 1.198, 8.131], [0.493, 4.634, 6.412], [6.207, 7.967, 9.948], [5.973, 2.505, 13.729], [8.91, 2.378, 10.635], [9.471, 5.82, 8.159], [0.996, 1.225, 6.342], [10.416, 8.448, 5.608], [1.57, 7.939, 13.261], [2.024, 6.709, 6.266], [6.22, 2.295, 6.003], [6.49, 9.203, 6.551], [7.465, 2.416, 8.319], [5.609, 8.139, 7.406], [10.102, 7.001, 10.313], [2.268, 9.375, 6.225], [4.022, 0.326, 10.714], [5.518, 10.246, 5.816], [4.383, 4.924, 25.478], [0.416, 4.543, 16.778], [6.867, 10.173, 23.711], [8.342, 3.173, 25.097], [9.501, 6.565, 21.331], [2.521, 7.322, 20.504], [2.052, 9.419, 18.524], [1.617, 3.17, 23.712], [4.385, 8.422, 25.475], [6.864, 3.174, 23.715], [9.589, 3.182, 23.51], [4.385, 1.423, 25.475], [4.153, 9.93, 16.377], [5.752, 4.924, 24.005], [4.342, 10.175, 23.518], [4.739, 1.712, 17.551], [4.694, 6.547, 16.209], [1.617, 6.67, 23.714], [1.943, 1.418, 25.525], [9.637, 1.425, 25.464], [3.434, 1.471, 20.242], [0.504, 4.92, 23.997], [0.428, 1.469, 21.875], [7.197, 8.424, 25.526], [1.942, 4.918, 25.527], [7.792, 9.833, 20.57], [5.516, 10.452, 19.57], [0.1, 1.895, 16.639], [3.809, 0.088, 18.491], [0.507, 8.419, 23.995], [4.338, 6.675, 23.519], [5.39, 4.926, 21.84], [2.416, 6.556, 17.826], [8.512, 6.42, 16.679], [6.876, 4.999, 19.996], [5.965, 3.145, 20.027], [0.454, 0.032, 17.493], [0.507, 1.419, 23.994], [7.198, 1.422, 25.525], [8.256, 4.702, 21.422], [10.332, 8.439, 17.51], [9.715, 10.384, 21.227], [4.53, 2.983, 21.458], [1.943, 8.421, 25.525], [5.705, 1.432, 21.914], [6.866, 6.673, 23.715], [1.62, 10.171, 23.709], [5.381, 8.387, 16.699], [5.214, 3.938, 13.862], [5.381, 8.105, 21.543], [9.636, 4.925, 25.471], [9.757, 3.256, 21.437], [9.637, 8.422, 25.466], [8.343, 6.671, 25.099], [4.337, 3.178, 23.52], [9.59, 6.674, 23.51], [7.195, 4.923, 25.528], [3.088, 3.169, 25.104], [8.343, 10.172, 25.095], [5.754, 1.422, 24.004], [9.593, 10.174, 23.51], [3.089, 10.169, 25.101], [10.318, 8.448, 21.716], [6.426, 8.567, 19.805], [8.496, 1.689, 21.247], [4.171, 6.608, 21.384], [3.089, 6.669, 25.104], [5.755, 8.424, 24.003], [6.871, 1.26, 20.226], [7.644, 6.936, 20.31], [0.257, 5.023, 21.893], [4.051, 5.319, 17.796], [1.826, 3.06, 16.568], [2.061, 2.722, 19.664], [9.336, 8.027, 14.753], [8.446, 4.469, 18.821], [5.173, 6.716, 13.648], [10.38, 5.851, 13.042], [10.259, 0.098, 19.35], [1.464, 7.604, 18.962], [0.249, 3.055, 19.697], [0.256, 9.133, 14.003], [4.212, 5.397, 14.577], [6.185, 8.345, 13.44], [7.399, 1.68, 18.225], [3.091, 0.058, 14.742], [7.716, 7.832, 12.039], [5.002, 5.984, 19.559], [7.761, 4.623, 11.305], [8.208, 3.409, 16.127], [0.01, 2.311, 13.871], [9.235, 1.789, 15.302], [2.712, 3.882, 18.347], [5.926, 4.352, 17.64], [4.659, 8.498, 18.551], [1.39, 10.006, 15.485], [9.124, 4.742, 17.118], [9.001, 6.151, 11.68], [2.803, 3.909, 20.953], [8.723, 8.419, 16.443], [6.285, 2.57, 17.079], [6.802, 8.678, 15.264], [10.466, 6.653, 19.57], [2.102, 1.414, 18.006], [7.15, 8.504, 17.796], [2.5, 2.089, 14.789], [9.126, 10.343, 16.18], [4.394, 9.591, 13.27]]}, "structure_after_r2SCAN": {"cell_angstrom": [10.5, 10.5, 31.0], "elements": "O Si O O Si Si O O O O O Si O Si O Si O O Si O O O O Si Si O Si O Si O Si O O O Si Si O O Si O O O Si O Si O Si Si Si O O O Si Si O O O Si O O O O O O O Si O O O O O O O O O Hf Hf O O O O O O O O Hf O O O O O O O Hf O O O O O O Hf Hf O O O O Hf O Hf Hf O O O Hf Hf O O O O Hf O O O Hf O Hf O O O Hf Hf Hf O Hf O Hf O Hf Hf Hf Hf O O Hf Sc Ta O O O O O Ta O Sc Ta Sc O Sc O O O O O Sc O O O O Ta Sc O Ta Ta O O O O O O O", "tags": "100000110010011000101101101111001010101110010001001100001110001000001010212211122222122112221212211112211111122111121221112122222222221111221111111111111111111111111111111111111111", "positions_angstrom": [[8.364, 9.528, 9.912], [5.124, 1.172, 6.494], [5.323, 3.706, 8.832], [8.865, 1.651, 6.196], [7.66, 2.62, 6.715], [10.136, 1.412, 7.166], [7.373, 2.55, 12.92], [6.362, 2.183, 10.605], [8.237, 4.099, 6.463], [4.528, 6.225, 8.838], [2.408, 5.694, 14.014], [8.641, 9.618, 8.323], [7.549, 8.554, 5.472], [1.493, 2.264, 13.355], [1.996, 5.906, 11.528], [0.167, 6.698, 8.858], [8.772, 8.165, 7.621], [3.753, 8.69, 9.298], [2.965, 10.022, 9.684], [9.89, 0.076, 8.045], [0.474, 3.989, 10.399], [2.076, 3.378, 12.344], [0.75, 8.021, 8.061], [1.353, 6.432, 12.94], [0.844, 0.169, 11.459], [2.434, 0.303, 8.357], [7.239, 8.844, 10.817], [10.096, 10.101, 12.253], [1.923, 4.368, 11.053], [3.191, 4.146, 10.088], [5.025, 7.752, 8.882], [9.002, 6.321, 5.653], [4.93, 1.533, 12.862], [10.246, 2.674, 8.195], [7.618, 3.018, 11.338], [6.013, 2.256, 9.028], [0.71, 1.401, 10.411], [3.163, 4.462, 7.434], [10.301, 2.619, 9.863], [6.327, 9.937, 11.684], [6.18, 1.991, 15.158], [3.552, 1.296, 6.113], [1.809, 5.321, 7.132], [1.842, 0.757, 12.703], [9.44, 5.14, 6.681], [1.423, 5.681, 8.685], [2.34, 0.419, 6.747], [4.85, 0.15, 12.024], [8.935, 7.883, 6.013], [7.305, 10.165, 7.599], [1.722, 9.603, 10.62], [3.671, 4.308, 15.961], [4.047, 4.688, 8.826], [1.264, 8.144, 6.512], [5.156, 1.198, 8.131], [0.493, 4.634, 6.412], [6.212, 7.975, 9.935], [5.911, 2.553, 13.66], [8.915, 2.367, 10.638], [9.471, 5.82, 8.159], [0.996, 1.225, 6.342], [10.416, 8.448, 5.608], [1.489, 7.994, 13.232], [2.024, 6.709, 6.266], [6.22, 2.295, 6.003], [6.49, 9.203, 6.551], [7.465, 2.416, 8.319], [5.609, 8.139, 7.406], [10.088, 7.006, 10.305], [2.268, 9.375, 6.225], [4.001, 0.361, 10.667], [5.518, 10.246, 5.816], [4.228, 4.949, 25.282], [0.337, 4.648, 16.566], [6.712, 10.198, 23.514], [8.187, 3.198, 24.901], [9.387, 6.592, 21.117], [2.401, 7.379, 20.301], [1.948, 9.521, 18.364], [1.463, 3.195, 23.516], [4.23, 8.447, 25.279], [6.71, 3.199, 23.519], [9.435, 3.206, 23.314], [4.231, 1.448, 25.279], [4.11, 10.075, 16.27], [5.598, 4.949, 23.809], [4.188, 10.2, 23.322], [4.626, 1.863, 17.491], [4.614, 6.649, 16.053], [1.463, 6.694, 23.518], [1.788, 1.443, 25.329], [9.482, 1.45, 25.268], [3.303, 1.558, 20.084], [0.349, 4.945, 23.801], [0.302, 1.503, 21.68], [7.042, 8.449, 25.33], [1.787, 4.942, 25.331], [7.66, 9.869, 20.41], [5.39, 10.494, 19.399], [-0.002, 2.0, 16.482], [3.691, 0.185, 18.355], [0.352, 8.444, 23.798], [4.184, 6.7, 23.323], [5.274, 4.968, 21.654], [2.3, 6.676, 17.599], [8.396, 6.517, 16.536], [6.764, 5.048, 19.768], [5.867, 3.185, 19.848], [0.362, 0.136, 17.331], [0.353, 1.444, 23.798], [7.043, 1.447, 25.329], [8.133, 4.727, 21.2], [10.228, 8.532, 17.343], [9.586, 10.416, 21.045], [4.426, 3.046, 21.275], [1.788, 8.446, 25.329], [5.573, 1.474, 21.719], [6.712, 6.698, 23.519], [1.465, 10.195, 23.512], [5.291, 8.497, 16.574], [5.19, 3.997, 13.694], [5.244, 8.129, 21.375], [9.481, 4.95, 25.275], [9.624, 3.29, 21.242], [9.483, 8.446, 25.27], [8.188, 6.696, 24.902], [4.183, 3.203, 23.324], [9.435, 6.699, 23.313], [7.041, 4.948, 25.332], [2.933, 3.194, 24.908], [8.189, 10.196, 24.899], [5.6, 1.447, 23.807], [9.438, 10.198, 23.313], [2.935, 10.194, 24.905], [10.195, 8.47, 21.516], [6.302, 8.601, 19.659], [8.374, 1.717, 21.07], [4.025, 6.634, 21.212], [2.935, 6.694, 24.908], [5.601, 8.448, 23.807], [6.75, 1.293, 20.061], [7.537, 6.978, 20.108], [0.127, 5.052, 21.694], [3.943, 5.455, 17.653], [1.734, 3.172, 16.415], [1.967, 2.837, 19.485], [9.25, 8.066, 14.609], [8.392, 4.52, 18.64], [5.123, 6.745, 13.492], [10.353, 5.851, 13.014], [10.132, 0.144, 19.173], [1.347, 7.689, 18.77], [0.153, 3.12, 19.517], [0.173, 9.218, 13.956], [4.182, 5.445, 14.455], [6.142, 8.363, 13.335], [7.3, 1.74, 18.056], [3.049, 0.14, 14.638], [7.711, 7.853, 12.004], [4.89, 6.068, 19.401], [7.751, 4.607, 11.301], [8.102, 3.526, 15.966], [-0.059, 2.364, 13.721], [9.131, 1.888, 15.15], [2.589, 4.022, 18.165], [5.88, 4.508, 17.579], [4.539, 8.524, 18.391], [1.362, 10.083, 15.4], [9.047, 4.84, 16.944], [8.974, 6.155, 11.67], [2.723, 4.037, 20.756], [8.617, 8.498, 16.287], [6.168, 2.702, 16.996], [6.734, 8.75, 15.137], [10.358, 6.696, 19.352], [1.999, 1.526, 17.839], [7.051, 8.611, 17.648], [2.43, 2.156, 14.698], [9.073, 10.42, 15.934], [4.359, 9.614, 13.19]]}, "run_times": ["melt and quench of 2 cells with the learned potential PET-MAD, 64 runs (180 atoms): 2,666 to 7,675 s each on 4 vCPUs (AMD EPYC, Intel Xeon).", "r²SCAN relaxation, 128 runs (180 atoms): 144 to 955 s each on 16 vCPUs (AMD EPYC, Intel Xeon).", "HSE06 single point, 4 runs (180 atoms): 532 to 933 s each on 16 vCPUs (AMD EPYC)."]}